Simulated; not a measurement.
{"formula": "FeTiTe3", "space_group": "P2_1/m", "property": "refractive index and optical absorption", "method": {"name": "r²SCAN+rVV10 by independent particles, moved to HSE06's gap, without excitons, local fields, phonons or spin–orbit coupling", "program": "dft", "known_error": "We have no test on magnets, and in our tests on 54 other crystals with direct gaps over 1.2 eV, it missed the refractive index measured below the gap by 3% on average."}, "notes": ["The shift exceeds the gap that it corrects, so the strength of the absorption near the edge is uncertain. Where that absorption is strong, the index is uncertain too, even at long wavelengths. In a magnet one shift for all transitions is crude, and those within an ion's own shell, which colour many such crystals, are missing. Its magnetic order, with its orbitals, has less symmetry than the given structure, and so adds to any difference between polarisations. Domains, or warmth, would average that part out. Local fields would lower the index and the absorption most for light polarised perpendicular to its layers. In our tests on four layered semiconductors, that index less the one within the layers was 0.2 to 0.6 too high, so a large birefringence may be half the real one, and a small one many times too small or of the wrong sign. If p, d or f levels of Te form a band edge, spin–orbit coupling mixes them, which can brighten a weak or forbidden transition, though not one that parity forbids, and can shrink the spread between polarisations.", "HSE06 can open a false gap in a magnetic chalcogenide, pnictide or intermetallic compound of V, Cr, Fe, Co or Ni that is really a metal, or make a real gap far too wide: in one of our tests three times the measured one.", "The onsets share the error of HSE06's gap. In our tests on 44 magnetic insulators of 3d metals, HSE06 missed the measured gap, mostly an edge of absorption, by 0.7 eV on average, and was usually too wide.", "The remaining notes are on the crystal's structure and ground state.", "r²SCAN's large moments can open a gap in a chalcogenide or pnictide of Fe, Co or Ni that is really a metal, as FeSe is, though a real gap may also be over twice as wide.", "r²SCAN+rVV10 can choose the wrong magnetic order, or give one to a crystal that really has none."], "caution": "The crystal's structure or ground state is in some doubt; see the notes after the results.", "values": {"refractive_index_at_long_wavelengths": 4.55, "electronic_permittivity": 20.7, "refractive_index_at_589_nm": 2.98, "refractive_index_at_589_nm_by_polarisation": {"at 22° from c": 2.61, "at 22° from b": 3.21, "perpendicular to the bc plane": 3.52}, "birefringence_at_long_wavelengths": 1.679, "birefringence_at_589_nm": 0.907, "abbe_number": null, "onset_of_direct_absorption_at_1_per_μm_eV": 0.68, "onset_above_band_gap_eV": 0.14, "onset_of_direct_absorption_at_10_per_μm_eV": 1.03, "direct_absorption_at_589_nm_per_μm": 48, "efficiency_of_an_ideal_solar_cell_0.5_μm_thick_by_direct_absorption_percent": 15.5}, "structure": {"cell": {"a": 7.353, "b": 3.84, "c": 10.499, "beta": 113.94}, "sites": [["Fe", "2e", 0.0283, 0.25, 0.4177], ["Ti", "2e", 0.9706, 0.25, 0.8405], ["Te", "2e", 0.2238, 0.25, 0.6859], ["Te", "2e", 0.2971, 0.25, 0.3245], ["Te", "2e", 0.7552, 0.25, 0.9997]], "relaxed_in": "r²SCAN+rVV10", "starting_structure": "a calculated one from the Alexandria database"}, "ground_state": {"method": "r²SCAN+rVV10", "program": "dft", "energy_above_hull_meV_per_atom": 31, "magnetic_order": "antiferromagnetic"}, "notes_on_the_results": {"notes": ["Every transition is moved up by 0.44 eV, which makes the least direct gap 0.62 eV, as in HSE06. The band gap in HSE06 is 0.54 eV, and without phonons nothing is absorbed between the two.", "The transition across r²SCAN+rVV10's least direct gap is forbidden or nearly so: its Kane energy 2|p|²/m is under 0.01 eV. The first transition at that point whose mean Kane energy is 1 eV or more lies 0.70 eV higher.", "Some polarisation reaches 1 per μm at 0.64 eV, and at 0.90 eV all of them do, a spread of 0.26 eV. The first polarisation lies nearly perpendicular to the ac plane and the last nearly perpendicular to the bc plane, 87° apart.", "Up to 8 eV, the mean ε₂, smoothed by 0.1 eV, has a peak of 27 at 1.3 eV.", "Light of 589 nm lies above the direct gap, so the index there is the real part of a complex one, which we haven't tested and which can change fast with the wavelength. The mean index doesn't rise from 656 nm to 486, where it is 3.27 and 2.70, so it has no Abbe number.", "Sunlight (AM1.5G) offers 65.2 mA/cm² above the band gap of 0.54 eV, of which a film 500 nm thick on a mirror, with no reflection at its front, absorbs 60.3 by direct transitions. With only the radiative loss of a perfect absorber with that gap, a film's efficiency would be 15.5%. That is as uncertain as the absorption near the edge.", "The remaining notes are on the crystal's structure and ground state.", "In its magnetic order, a distortion strains the crystal by up to 2.1% and shifts atoms by up to 0.09 Å, which is averaged out in the structure that is given.", "The ground state's band edges weren't searched for again with spin–orbit coupling, so its gap with that may be too wide."]}, "run_times": {"this_property": ["HSE06 single point with band energies, 3 runs (20 atoms, 18 k-points, spin-polarised): from 77 s to 97 s (both of those: bands at 10 k-points) on 32 vCPUs, summing to 4.5 min.", "PBEsol+U single point, 6 runs (20 atoms, 8 k-points, spin-polarised): 18 to 40 s each on 4 vCPUs, summing to 2.9 min.", "PBEsol+U search for the lowest filling of the orbitals (20 atoms, 8 k-points, spin-polarised, light settings): 11 min on 4 vCPUs (Intel Xeon).", "r²SCAN+rVV10 single point with independent-particle optics (20 atoms, 196 k-points, 289 bands, k·p interpolation between the k-points, spin-polarised): 7.5 min on 16 vCPUs (AMD EPYC).", "r²SCAN+rVV10 single point with independent-particle optics (20 atoms, 196 k-points, 1 k-point for the optics, 66 empty bands, spin-polarised): 3.1 min on 16 vCPUs (AMD EPYC).", "Together these used 6.1 vCPU-hours."]}}